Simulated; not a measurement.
{"formula": "Sc2ZrSi2", "space_group": "P4/mbm", "property": "orbital make-up of the electronic states", "method": {"name": "r²SCAN, with Löwdin's projections of the states", "program": "our DFT code", "known_error": "In our tests on 61 crystals, our DFT code and VASP agreed within 0.05 eV on a centre and 1 point on a share nine times in ten, but another choice of orbitals often changes a share by 10 to 60% of itself, and typically moves a centre by 0.1 eV, or by 0.3 for an early metal's d and 0.7 for a metal's p."}, "notes": ["Our DFT code projects the states on free atoms' orbitals, made orthogonal by Löwdin's method, and our own script averages over energy, so counts and shares are approximate.", "A shell's centre is the mean energy of the middle 80% of its filled states, over all its element's atoms, and its marks are the means around their 10% and 90% points. Its count includes its share of the bonds, so a formally empty shell has one too.", "Energies are from the Fermi level, and states are counted down to −17 eV. A shell may have gaps between its marks, so its centre is a mean and needn't be a level. Weight in a distant band can pull a mark far out, and the centre too.", "Densities of states are of both spins, and are converged to about 5%, except beside narrow peaks and in dips. Those at the Fermi level are averaged over about 0.1 eV, so beside a steep edge they take in its tail.", "The rest of the states lies in shells that aren't named, such as most elements' outer s, or in no orbital, as between the atoms. Most metals' empty p shells aren't projected on, so their neighbours' counts and shares take in part of that weight.", "The d shell of Sc is wide enough to take in part of the neighbours' states, so its weight in the filled states and at the Fermi level can be too high."], "caution": "The crystal's structure or ground state is in some doubt; see the notes after the results.", "values": {"filled_shells": {"Sc 3d": {"electrons_per_atom": 1.9, "centre_eV": -1.55, "lower_mark_eV": -5.3, "upper_mark_eV": -0.2}, "Zr 4d": {"electrons_per_atom": 3.1, "centre_eV": -1.35, "lower_mark_eV": -4.5, "upper_mark_eV": -0.2}, "Si 3p": {"electrons_per_atom": 3.2, "centre_eV": -2.59, "lower_mark_eV": -5.2, "upper_mark_eV": -0.9}}, "states_at_the_fermi_level_per_eV_per_atom": 0.71, "mean_states_per_eV_per_atom_in_ranges_from_the_fermi_level": {"−1.5 to 0 eV": 0.79, "−0.3 to 0 eV": 0.86, "0 to 0.3 eV": 0.79, "0 to 1.5 eV": 0.54}, "shares_at_the_fermi_level_percent": {"Zr 4d": 42, "Sc 3d": 37, "Si 3p": 12, "the rest": 9}, "states_at_the_fermi_level_per_eV_per_atom_of_its_element": {"Sc 3d": 0.66, "Zr 4d": 1.49, "Si 3p": 0.22}}, "structure": {"cell": {"a": 7.116, "c": 3.782}, "sites": [["Sc", "4g", 0.1745, 0.6745, 0], ["Zr", "2b", 0, 0, 0.5], ["Si", "4h", 0.377, 0.877, 0.5]], "relaxed_in": "r²SCAN", "starting_structure": "a calculated one from the Alexandria database"}, "ground_state": {"method": "r²SCAN", "program": "our DFT code", "energy_above_hull_meV_per_atom": 110, "magnetic_order": "antiferromagnetic"}, "notes_on_the_results": {"notes": ["Within 1.5 eV of the Fermi level the density of states, per eV and atom and averaged over about 0.1 eV, is highest (1.25) at −0.30 eV. It stays above half of that from −0.88 to +0.58 eV. Within 1.5 eV of the Fermi level it is lowest (0.28) at +1.40 eV.", "The remaining notes are on the crystal's structure and ground state.", "DFT often gives a metal weak moments that the real one lacks, so this one's may not be real."]}, "run_times": {"this_property": ["Our DFT code, r²SCAN single point with density of states (10 atoms, 225 k-points, 1,377-point k-mesh for the density of states, spin-polarised): 24 s on 16 vCPUs (AMD EPYC)."]}}